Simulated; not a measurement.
{"formula": "Ti4C3N", "space_group": "R-3m", "property": "vacancy", "of": {"defect": "C vacancy", "site": ["C", "3a", 0, 0, 0], "charge": 0}, "method": {"name": "r²SCAN supercell, relaxed in a fixed cell", "program": "dft", "known_error": "In 25 pure metals the vacancy's energy was 0.3 eV from the measured one on average and up to 1.1 eV off; no alloy or metallic compound was checked, and of magnetic compounds only two oxides, whose O vacancies were 0.3 and 0.9 eV too high."}, "notes": ["It is in a supercell of 96 atoms that repeats every 10.5 Å.", "In the compound the chemical potential of C is at most its element's, and wherever it is lower, the vacancy costs less by as much.", "An element's sites are numbered in the order in which the structure lists them."], "structure": {"cell": {"a": 3.044, "c": 29.805}, "sites": [["Ti", "6c", 0, 0, 0.1241], ["Ti", "6c", 0, 0, 0.3746], ["C", "3a", 0, 0, 0], ["C", "6c", 0, 0, 0.2487], ["N", "3b", 0, 0, 0.5]], "relaxed_in": "r²SCAN", "starting_structure": "a calculated one from the Materials Project"}, "values": {"formation_energy_with_its_atom_put_in_its_element_eV": 0.97, "the_same_with_no_atom_moved_eV": 1.73, "element_as": "graphite (space group P6_3/mmc)", "change_of_net_moment_muB": 0.0}, "ground_state": {"method": "r²SCAN", "program": "dft", "energy_above_hull_meV_per_atom": 6, "magnetic_order": "none"}, "notes_on_the_results": {"notes": ["Of the sites that DFT relaxed, the cheapest is C1.", "Relaxing moves the nearest atoms: 6 Ti by 0.11 Å outwards.", "A learned potential (PET-OMat) gave DFT its first guesses, and found no other low minimum by pushing the atoms around this vacancy. Also relaxed: C2, 0.04 eV higher (its largest move is Ti's 0.14 Å)."]}, "run_times": {"this_property": ["The learned potential PET-OMat, relaxations of a supercell with a vacancy (95 atoms, 2 defect positions): 49 s on 16 vCPUs (Intel Xeon).", "r²SCAN relaxation in a fixed cell, 3 runs (3×3×3 k-mesh): from 55 s to 1.8 min (both of those: 95 atoms, 4 steps) on 16 vCPUs (AMD EPYC), summing to 3.8 min.", "r²SCAN single point, 8 runs (95 atoms): from 47 s (3×3×3 k-mesh) to 9.3 min (180 k-points) on 16 vCPUs (AMD EPYC), summing to 23 min.", "r²SCAN single point (8 atoms, 2,160 k-points): 24 s on 16 vCPUs (AMD EPYC).", "r²SCAN single point (8 atoms, 324 k-points): 9 s on 4 vCPUs (AMD EPYC 9R45).", "Together these used 7.4 vCPU-hours.", "Its runs, timed or not, include those on the perfect crystal, but not any shared ones behind its element's energy."]}}